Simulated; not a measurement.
{"formula": "ZrCu2Si2", "space_group": "I4/mmm", "property": "relaxed structure and formation energy", "method": {"name": "r²SCAN", "program": "dft", "known_error": "On alloys and other crystals with few anions or none in our tests, it missed measured formation enthalpies by 0.05 eV per atom and volumes by 1.5% on average. Its competing phases and elements may have used any of our builds. Put on one zero, their energies agreed within 0.13 meV per atom in nine of ten, but about one magnetic run in fifty ended in another state."}, "notes": ["A learned potential took the relaxation's first steps, and DFT finished it. No distortion of lower symmetry was looked for, except any that an order of spins or orbitals brings, so the crystal may be unstable against one.", "The hull is built from a list of measured and predicted phases of these elements, in the same method. Most of those were relaxed by a learned potential and then loosely by DFT, which in a few left the potential's cell as it was.", "In our tests the cohesive energies of 22 transition metals missed by 0.4 eV per atom on average, and a compound carries its elements' errors in proportion.", "The states at the Fermi level are averaged over about 0.1 eV.", "The formation energy is relative to ω-Zr (lower in r²SCAN than its usual form), fcc Cu and diamond Si.", "Our list of phases has no other structure of this formula, so none was compared."], "structure": {"cell": {"a": 3.745, "c": 10.158}, "sites": [["Zr", "2a", 0, 0, 0], ["Cu", "4d", 0, 0.5, 0.25], ["Si", "4e", 0, 0, 0.3877]], "relaxed_in": "r²SCAN", "before_relaxation": {"source": "a calculated one, made by putting other elements into a structure from the Materials Project or the Crystallography Open Database and relaxing it with the learned potential PET-OMat", "space_group": "I4/mmm", "cell": {"a": 3.765, "c": 10.21}, "sites": [["Zr", "2a", 0, 0, 0], ["Cu", "4d", 0, 0.5, 0.25], ["Si", "4e", 0, 0, 0.3879]]}}, "values": {"formation_energy_eV_per_atom": -0.5, "energy_above_hull_meV_per_atom": 0, "cohesive_energy_eV_per_atom": 5.06, "band_gap_eV": 0.0, "states_at_fermi_level_per_eV_per_atom": 0.2, "unenhanced_sommerfeld_coefficient_mJ_per_K2_per_mol_of_atoms": 0.47, "density_g_per_cm3": 6.4, "volume_Å3_per_atom": 14.25, "magnetic_order": "none", "dimensions_of_bonding": 3, "is_polar": false, "nearest_neighbours_Å": {"Si–Si": 2.28, "Cu–Si": 2.34, "Zr–Si": 2.88}, "neighbours": {"Zr": "8 Si at 2.88 Å, 8 Cu at 3.16 Å and 4 Zr at 3.75 Å", "Cu": "4 Si at 2.34 Å, 4 Cu at 2.65 Å and 4 Zr at 3.16 Å [distorted cuboctahedron]", "Si": "1 Si at 2.28 Å, 4 Cu at 2.34 Å and 4 Zr at 2.88 Å"}, "lowest_mixture_of_other_formulas": [{"formula": "Zr3Cu4Si6", "space_group": "I4/mmm", "share_of_atoms": 0.65, "formation_energy_eV_per_atom": -0.538, "structure_is_from": "the Materials Project"}, {"formula": "ZrCu4Si2", "space_group": "P4_2/mnm", "share_of_atoms": 0.35, "formation_energy_eV_per_atom": -0.387, "structure_is_from": "Alexandria"}], "energy_above_that_mixture_meV_per_atom": -15}, "notes_on_the_results": {"notes": ["The relaxed crystal is itself among the listed phases, one from Alexandria.", "No lower state came from starting with parallel spins.", "It has no gap, as the valence and conduction bands overlap, by at least 0.62 eV."]}, "run_times": {"relaxation_and_ground_state": ["The learned potential PET-MAD, first guess at the structure, which DFT may not use (5 atoms): 11 s on 4 vCPUs (AMD EPYC).", "r²SCAN single point, 5 runs (5 atoms): from 6 s (512 k-points, spin-polarised, light settings) to 10 s (147 k-points, spin-polarised) on 4 vCPUs (Intel Xeon), summing to 39 s.", "r²SCAN relaxation (5 atoms, 512 k-points, 4 steps): 8 s on 4 vCPUs (AMD EPYC).", "r²SCAN single point with band energies (5 atoms, 800 k-points, bands at 284 k-points): 4 s on 16 vCPUs (AMD EPYC).", "r²SCAN single point with band energies, 3 runs (5 atoms, 800 k-points): from 6 s (bands at 10 k-points) to 17 s (bands at 847 k-points) on 4 vCPUs (Intel Xeon), summing to 35 s.", "Together these used 7.3 vCPU-minutes."]}}